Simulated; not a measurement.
{"formula": "RbLiHgSe2", "space_group": "I-4m2", "property": "Bader charges", "method": {"name": "r²SCAN+rVV10, with Bader's analysis of the density", "program": "our DFT code", "known_error": "In our tests on over 100 crystals, our DFT code's and VASP's mean charges of an element differed by 0.01 e in the median, and by about 0.3 e at most, in perchlorates, where our DFT code's match a calculation with all the electrons."}, "notes": ["A Bader charge is not an oxidation state: in a salt it's usually smaller, and in an alloy it also counts how the atoms share the space.", "Our own script averages the atoms' charges, and gives any maximum of the density on a bond between two like atoms of a non-metal or metalloid to those atoms.", "The values leave out spin–orbit coupling.", "The remaining notes are on the crystal's structure and ground state.", "Without spin–orbit coupling, a narrow gap in r²SCAN+rVV10 of a compound of Sb, Te, Hg or Tl can be too wide as well as too narrow."], "values": {"mean_charges_e": {"Rb": 0.82, "Li": 0.89, "Hg": 0.22, "Se": -0.96}, "mean_basin_volumes_Å3": {"Rb": 28.4, "Li": 3.8, "Hg": 26.3, "Se": 36.6}}, "structure": {"cell": {"a": 4.308, "c": 14.197}, "sites": [["Rb", "2a", 0, 0, 0], ["Li", "2c", 0, 0.5, 0.25], ["Hg", "2d", 0, 0.5, 0.75], ["Se", "4e", 0, 0, 0.3622]], "relaxed_in": "r²SCAN+rVV10", "starting_structure": "a calculated one from the Alexandria database"}, "ground_state": {"method": "r²SCAN+rVV10", "program": "our DFT code", "energy_above_hull_meV_per_atom": 0, "magnetic_order": "none"}, "run_times": {"this_property": ["Our DFT code, r²SCAN+rVV10 single point with Bader charges (5 atoms, 288 k-points): 23 s on 4 vCPUs (Intel Xeon)."]}}